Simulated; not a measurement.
{"formula": "RbK3Au2Bi2", "space_group": "Pm", "property": "spin–orbit splittings at the band edges", "method": {"name": "r²SCAN with spin–orbit coupling", "program": "dft", "known_error": "In our tests on 11 semiconductors with no atom heavier than tellurium, r²SCAN's split-off energies were typically 5% under the measured ones (in Carrier and Wei, arXiv:cond-mat/0403409), while its gaps are usually too narrow, and its spin splittings have had only one test against measurement (Sakano et al., arXiv:1205.3005)."}, "notes": ["The bands, and so the gap, were made self-consistent with spin–orbit coupling, with no atom moved.", "Coordinates of k are in the reciprocal axes of the conventional cell.", "The remaining notes are on the crystal's structure and ground state.", "Without spin–orbit coupling, the gap in r²SCAN+rVV10 of a compound of Pb, Bi or Po can be far wider than the real one, as it is in PbTe and Bi₂Te₃.", "With spin–orbit coupling a gap in r²SCAN+rVV10 is usually too narrow, so it needn't be nearer the real one than the gap without."], "values": {"r²SCAN_gap_without_the_coupling_eV": 1.19, "r²SCAN_gap_with_the_coupling_eV": 1.02, "valence_top_at": "near k = (0.1, 0.41, 0.33)", "conduction_bottom_at": "near k = (0, 0.02, 0)", "valence_spin_splitting_meV": 56, "conduction_spin_splitting_meV": 23, "conduction_spin_splitting_coefficient_α_eV_Å": 0.59}, "structure": {"cell": {"a": 6.467, "b": 6.666, "c": 6.852, "beta": 107.37}, "sites": [["Rb", "1a", 0, 0, 0], ["K", "1a", 0.3486, 0, 0.6732], ["K", "1b", 0.6631, 0.5, 0.6196], ["K", "1b", 1.0147, 0.5, 0.2912], ["Au", "2c", 0.5136, 0.2555, 0.1447], ["Bi", "1a", 0.7695, 0, 0.4291], ["Bi", "1b", 0.2392, 0.5, 0.8603]], "relaxed_in": "r²SCAN+rVV10", "starting_structure": "a calculated one from the Open Quantum Materials Database"}, "ground_state": {"method": "r²SCAN+rVV10", "program": "dft", "energy_above_hull_meV_per_atom": 3, "magnetic_order": "none"}, "notes_on_the_results": {"notes": ["Without the coupling, neither edge is a threefold level that lies clear of the other bands, so no split-off energy is given.", "Spins at the valence edge: the band's two branches lie 56 meV apart. The edge lies 0.183 Å⁻¹ from the zone-boundary point k = (0, 0.5, 0.5), where time reversal makes them meet, and 60 meV higher than the band there. That is more than the splitting, so the edge has been moved by something else, and no linear coefficient describes it. Close to that point the band's branches part by 2αk, with α of 1.21 eV Å along [0 1 0], 0.61 along [1 0 3], and next to nothing at right angles to both, which doesn't count as the edge's.", "Spins at the conduction edge: the band's two branches lie 23 meV apart. The edge lies 0.020 Å⁻¹ from Γ, where time reversal makes them meet, and 4.3 meV lower than the band there. Near Γ they part by 2αk, with a linear coefficient α of 0.59 eV Å along [0 1 0], 0.28 roughly along [1 0 −3], and next to nothing at right angles to both. The spins mix Rashba's pattern with Dresselhaus's. Their component along any one axis makes up at most 81% of their squared length, with each direction of k weighted by its splitting squared. Rashba's pattern makes up 80% of the spins' squared length, with the same weights."]}, "run_times": {"this_property": ["r²SCAN single point, 2 runs (8 atoms): 15 s (36 k-points) and 37 s (150 k-points) on 4 vCPUs (Intel Xeon).", "r²SCAN single point with band energies, 2 runs (8 atoms, 36 k-points): 26 s (bands at 30 k-points) and 45 s (bands at 86 k-points) on 4 vCPUs (Intel Xeon).", "r²SCAN+SOC single point with band energies (8 atoms, 36 k-points, with a search for the band edges over many further k-points): 28 s on 16 vCPUs (AMD EPYC).", "Together these used 16 vCPU-minutes."]}}